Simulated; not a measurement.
{"step": "Al(CH3CH(CH3)O)(N(CH3)2)2* → Al(CH3CH(CH3)O)(N(CH3)2)* + N(CH3)2*", "face": "γ-TiAl(110)", "about": "Part of a network of reactions for the thermal atomic layer deposition of TiAl on itself. The slab was cut from the crystal at rev-vdW-DF2's lattice (a = 2.808, c = 4.064 Å), and is 8.4 Å thick, with its lowest 57% of atoms held and Al outermost. Its indices are those of the usual four-atom cell, whose a is √2 times that one. In rev-vdW-DF2 it had the lowest surface energy, by only 1 to 3%, of 8 endings of 5 low-index faces that aren't polar, each in its smallest cell, at chemical potentials midway between those of the film's equilibria with its two neighbouring solids. In rev-vdW-DF2's tests of this slab with Cl, CO and an adatom, a finer k-mesh than the energies' moved an energy of adsorption by up to 0.02 eV (1.3%), a wider cell (where the site was the same) by 0.02 eV (1.4%), and more held layers by 0.09 eV (6.0%), where the percentages are of those energies' mean size. The film is taken to be this form of the crystal, though it may grow in another, or be amorphous. The clean slab has no moment in rev-vdW-DF2, but r²SCAN+rVV10 has a magnetic state that is 5 meV an atom lower, which isn't used.", "method": "Plane-wave PAW DFT in our DFT code. rev-vdW-DF2 made the structures and vibrations, from starts that learned potentials proposed, and r²SCAN+rVV10, optB88-vdW and RPBE are single points on those structures. optB88-vdW is close kin to rev-vdW-DF2, so their agreement shows little, and RPBE has no dispersion, so it binds large fragments too weakly. A star marks what is adsorbed. Each fragment is alone in its cell on a clean face, where a film that grows is crowded and rough. Energies are electronic, with no zero-point energy unless they say so. The slab is Al64Ti48, with its lowest 64 atoms held, in a cell of 1.83 nm² by 27.5 Å, with a dipole correction. Its k-mesh is 2×2 shifted for structures and 2×2 shifted for energies, which are extrapolated from a Gaussian smearing of 0.2 eV. Each energy had a search for lower electronic states. rev-vdW-DF2's also tested for a magnet, and the other methods have spin only where it found one. Wavenumbers are with the slab held still, so by the reduced mass the stretch of a bond to one of its atoms is too low, by up to about half where that atom is much the lighter. Reactants and products are each at their lowest found, and apart, from runs that aren't among those timed here. Free molecules and solids were relaxed in rev-vdW-DF2 too, in cells and meshes of their own, and each method has one cutoff for them and the slab. Atoms count as bonded within 1.22 times the sum of their covalent radii plus 0.1 Å, and hollows of different stacking aren't told apart.", "search": "The learned potential PET-MAD began 18 scans and 40 guesses with the bonds half made, and refined the lowest, which it also tried at 24 other places. Another learned potential climbed from 32 copies of the lowest tops. DFT tried 3 of the lowest paths, and a lower one may exist. Moves between sites and conformers are taken to be faster than the step. One calculator jumped between all these structures, which is the likely cause of any warning on its trajectory's energy.", "known_errors": ["Against 15 barriers of small molecules on Ru, Rh, Ir and NiAl, derived from measurements (three are those of functionals that match molecular beams, one of them RPBE), the mean absolute error was 0.41 eV (46% of the mean size) in rev-vdW-DF2, 0.50 (55%) in r²SCAN+rVV10, 0.35 (39%) in optB88-vdW and 0.16 (18%) in RPBE. On average rev-vdW-DF2 put the 7 from the gas 0.56 eV (77%) too low, the 5 splittings on the surface 0.29 eV (31%) too low and the 3 recombinations 0.28 eV (22%) too high. In rev-vdW-DF2, 29 differences between them of over 0.2 eV (0.87 on average) were 58% off, and 86% had the right sign. So rev-vdW-DF2 missed our pass mark (0.2 eV and 25%, with differences under 50% off and 85% right in sign). RPBE met it. Trends between faces are barely tested. No measured case had a halogen, a precursor or a large ligand, or was on Mo or a silicide.", "In all 26 whole reactions that were checked against tabulated enthalpies (of metal halides, carbonyls and RuO₄), all four methods put the way from the gaseous precursor to the film too far uphill, by a mean 1.6 to 1.9 eV a molecule (47% to 57% of the mean size). Their spread doesn't show this error, and how it's shared among the steps is unknown.", "A random 162 steps were searched again on PET-MAD alone, about three times as hard and from another seed. In rev-vdW-DF2 its top was over 0.1 eV lower (about 14% of a typical barrier) in 24, and that much higher in 11. Only 10 of the lower ones were converged saddles that lead to the products, and those were at most 0.5 eV lower.", "As a test of the program alone, VASP made r²SCAN+rVV10 single points on the same structures for 1099 steps of smaller fragments without spin. Its barriers differed from our DFT code's by a mean 0.004 eV (0.6% of their mean size), and by at most 0.03."], "outcome": "The top is a saddle that was converged on DFT's forces, with a negative curvature along its mode. DFT relaxations from its two sides gave the structures before and after it. Those could stop at 0.05 eV/Å, so either may be a shelf and no true minimum.", "top_above_the_reactants_eV": {"rev-vdW-DF2": 0.67, "r²SCAN+rVV10": 0.77, "optB88-vdW": 0.67, "RPBE": 0.52, "range": "0.25 eV, 38% of their mean size (0.10 eV without RPBE)"}, "top_above_the_free_molecule_eV": {"rev-vdW-DF2": -2.45, "r²SCAN+rVV10": -2.59, "optB88-vdW": -2.51, "RPBE": -0.76, "range": "1.83 eV, 88% of their mean size (0.14 eV without RPBE)", "signs": "agree"}, "reaction_energy_eV": {"rev-vdW-DF2": 0.14, "r²SCAN+rVV10": 0.22, "optB88-vdW": 0.19, "RPBE": -0.09, "range": "0.31 eV, 194% of their mean size (0.08 eV without RPBE)", "signs": "differ, but only by RPBE's"}, "rates": {"about": "By transition-state theory, at kT/h over the highest in free energy of the top and the two sides, with no tunnelling, diffusion or count of equivalent paths. Where two fragments meet, a constant is per site, and is to be multiplied by both coverages. The adsorbate's atoms vibrate harmonically on a rigid slab, with imaginary modes and those under 50 cm⁻¹ raised to that, which understates the entropy of what is loosely bound.", "°C": [200, 300, 400], "forward": {"rev-vdW-DF2_zero_point_change_to_the_top_eV": -0.07, "rev-vdW-DF2_prefactor_over_the_top_at_300_°C_per_s": "6.1e+13", "log10_rate_constant_per_s": {"rev-vdW-DF2": [7.3, 8.5, 9.4], "r²SCAN+rVV10": [6.2, 7.6, 8.6], "optB88-vdW": [7.3, 8.5, 9.3], "RPBE": [8.9, 9.8, 10.5], "range": [2.7, 2.2, 1.9], "range_without_RPBE": [1.1, 0.9, 0.8]}}, "backward": {"rev-vdW-DF2_zero_point_change_to_the_top_eV": -0.03, "rev-vdW-DF2_prefactor_over_the_top_at_300_°C_per_s": "4.3e+12", "log10_rate_constant_per_s": {"rev-vdW-DF2": [7.3, 8.3, 8.9], "r²SCAN+rVV10": [7.1, 8.1, 8.7], "optB88-vdW": [7.8, 8.6, 9.3], "RPBE": [6.4, 7.5, 8.3], "range": [1.4, 1.1, 1.0], "range_without_RPBE": [0.7, 0.5, 0.6]}}, "from_the_gas": {"about": "Of an ideal gas that is trapped at every collision, and then either leaves or takes this step, on 15 sites a nm².", "collisions_per_site_and_s_at_10_Pa": [6100.0, 5600.0, 5100.0], "log10_chance_per_collision": {"rev-vdW-DF2": [0.0, 0.0, 0.0], "r²SCAN+rVV10": [0.0, 0.0, 0.0], "optB88-vdW": [0.0, 0.0, 0.0], "RPBE": [-0.3, -1.3, -2.2], "range": [0.3, 1.3, 2.2], "range_without_RPBE": [0.0, 0.0, 0.0]}}}, "in_rev-vdW-DF2": {"apart": {"Al(CH3CH(CH3)O)(N(CH3)2)2*": "Al to 3 Al and 1 Ti; O to 1 Al; N to 1 Al (×2)", "Al(CH3CH(CH3)O)(N(CH3)2)*": "Al to 4 Al and 1 Ti; O to 1 Al; N to 1 Al", "N(CH3)2*": "N to 2 Al"}, "along_the_path": {"before": {"eV_against_the_top_on_the_structures_mesh": -0.6, "parting_Al1–N26_Å": 2.0, "bonded": "Al to 3 Al and 1 Ti; O to 1 Al; N to 1 Al (×2)"}, "top": {"eV_against_the_top_on_the_structures_mesh": 0.0, "parting_Al1–N26_Å": 3.38, "bonded": "Al to 4 Al and 1 Ti; O to 1 Al; N to 1 Al (×2)"}, "after": {"eV_against_the_top_on_the_structures_mesh": -0.47, "parting_Al1–N26_Å": 4.03, "bonded": "Al to 4 Al and 2 Ti; O to 1 Al; N to 1 Al; N to 2 Al"}}, "at_the_top": {"bonds_to_the_slab_Å": {"Al1–Ti(s)": [2.59], "Al1–Al(s)": [2.62, 2.63, 3.04, 3.17], "O12–Al(s)": [1.95], "N17–Al(s)": [2.12], "N26–Al(s)": [1.89]}, "own_bonds_Å": {"C2–C6": 1.52, "C6–C8": 1.52, "Al1–O12": 1.84, "C6–O12": 1.46, "Al1–N17": 1.93, "C13–N17": 1.48, "N17–C18": 1.48, "C22–N26": 1.45, "N26–C27": 1.45}, "bader_charge_e": -1.73, "bader_charges_e": {"Al1": 0.93, "C2": 0.02, "C6": 0.47, "C8": 0.02, "O12": -1.46, "C13": 0.31, "N17": -1.5, "C18": 0.29, "C22": 0.33, "N26": -1.35, "C27": 0.33}, "work_function_eV": {"clean": 4.27, "with_it": 3.56}, "d_band_centre_of_the_bonded_atoms_when_clean_eV": 1.13, "largest_move_of_a_slab_atom_Å": 0.26, "wavenumbers_cm-1": "46i 42 67 72 77 87 113 126 128 158 163 170 185 206 211 224 227 242 245 258 270 277 279 288 340 360 394 420 483 505 521 547 821 892 899 914 922 933 1021 1038 1069 1074 1089 1098 1110 1125 1131 1135 1152 1207 1217 1316 1325 1347 1363 1383 1383 1401 1406 1409 1414 1419 1427 1430 1433 1437 1437 1442 1451 1456 1459 2818 2836 2848 2869 2890 2895 2920 2931 2944 2947 2950 2964 2966 2975 2989 3002 3006 3017 3021", "structure_Å": "Al1 0.00 0.00 1.28; C2 -0.75 -1.33 4.33; H3 0.29 -1.10 4.61; H4 -1.27 -0.39 4.07; H5 -1.25 -1.76 5.21; C6 -0.79 -2.31 3.17; H7 -1.85 -2.56 2.94; C8 -0.01 -3.58 3.45; H9 1.05 -3.35 3.64; H10 -0.42 -4.09 4.34; H11 -0.07 -4.28 2.60; O12 -0.25 -1.68 1.97; C13 1.17 2.13 3.00; H14 2.10 2.72 3.13; H15 0.78 1.87 3.99; H16 0.44 2.78 2.49; N17 1.43 0.92 2.20; C18 2.41 0.08 2.91; H19 2.53 -0.89 2.40; H20 2.09 -0.11 3.94; H21 3.40 0.58 2.95; C22 -4.14 -0.98 2.82; H23 -5.17 -0.58 2.95; H24 -3.73 -1.13 3.84; H25 -4.22 -1.96 2.33; N26 -3.30 -0.09 2.05; C27 -3.17 1.20 2.71; H28 -2.53 1.88 2.13; H29 -4.15 1.71 2.84; H30 -2.75 1.09 3.73; Ti(s) -0.50 0.33 -1.24; Al(s) -0.58 -2.29 0.15; Al(s) -2.83 -0.44 0.25; Al(s) -0.42 2.84 -0.06; Al(s) 1.99 1.33 0.19"}}, "notes": ["Whatever has over nine atoms other than H is in a wider cell than the rest. Each energy is taken against its own cell's clean slab.", "No barrier was sought between the gas and its adsorbed state."], "run_times": ["a search for a fragment's poses with the learned potential PET-MAD (142 atoms): 1,165 s on 16 vCPUs (Intel Xeon).", "a search for a step's saddles with the learned potential PET-MAD (142 atoms): 1,608 s on 16 vCPUs (AMD EPYC).", "rev-vdW-DF2 search for a saddle and its ends in our DFT code, with the learned potential PET-MAD choosing the steps (142 atoms): 1,222 s on 16 vCPUs (AMD EPYC).", "rev-vdW-DF2 relaxation of a slab in our DFT code (112 atoms): 58 s on 16 vCPUs (AMD EPYC).", "rev-vdW-DF2 single point on a slab in our DFT code, with a search for lower electronic states, 3 runs (112 to 142 atoms): 32 to 649 s each on 16 vCPUs (AMD EPYC).", "r²SCAN+rVV10 single point on a slab in our DFT code, with a search for lower electronic states, 2 runs (112 to 142 atoms): 96 to 229 s each on 16 vCPUs (AMD EPYC, Intel Xeon).", "optB88-vdW single point on a slab in our DFT code, with a search for lower electronic states, 2 runs (112 to 142 atoms): 53 to 74 s each on 16 vCPUs (AMD EPYC).", "RPBE single point on a slab in our DFT code, with a search for lower electronic states, 2 runs (112 to 142 atoms): 35 to 55 s each on 16 vCPUs (AMD EPYC, Intel Xeon).", "searches for saddles and their ends with a learned potential, and not DFT (142 atoms): 36 s on one shared H100.", "rev-vdW-DF2 force constants of an adsorbate by finite differences in our DFT code, 5 runs (142 atoms): 1,109 to 3,708 s each on 16 vCPUs (AMD EPYC, Intel Xeon)."]}